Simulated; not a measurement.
{"fragment": "HF", "formula": "HF", "covered_by": "F*, 12 in the cell, or 10.8 a nm²", "face": "Mo(321)", "about": "Part of a network of reactions for the thermal atomic layer deposition of Mo on itself. The slab was cut from the crystal at rev-vdW-DF2's lattice (a = 3.149 Å), and is 8.2 Å thick, with its lowest 45% of atoms held. It has narrow (110) terraces, between close-packed steps. In rev-vdW-DF2's tests of this slab with Cl, CO and an adatom, a finer k-mesh than the energies' moved an energy of adsorption by up to 0.02 eV (0.9%), a wider cell (where the site was the same) by 0.010 eV (0.5%), and more held layers by 0.007 eV (0.4%), where the percentages are of those energies' mean size.", "method": "Plane-wave PAW DFT in our DFT code. rev-vdW-DF2 made the structures and vibrations, from starts that learned potentials proposed, and r²SCAN+rVV10, optB88-vdW and RPBE are single points on those structures. optB88-vdW is close kin to rev-vdW-DF2, so their agreement shows little. RPBE has no dispersion, so it binds large fragments too weakly, to the slab and to each other. A star marks what is adsorbed. Energies are electronic, with no zero-point energy unless they say so. PET-MAD ran with D3 dispersion. The slab is Mo66, with its lowest 30 atoms held, in a cell of 1.11 nm² by 25 Å, with a dipole correction. Its k-mesh is 2×2 shifted for structures and 3×3 for energies, which are extrapolated from a Gaussian smearing of 0.2 eV. Each energy had a search for lower electronic states. rev-vdW-DF2's also tested for a magnet, and the other methods have spin only where it found one. In a bond or a structure the slab's atoms are marked (s) and the layer's (l), and z is from the slab's highest atom under the layer alone. Atoms count as bonded within 1.22 times the sum of their covalent radii plus 0.1 Å, and hollows of different stacking aren't told apart. Wavenumbers are with the slab held still, so by the reduced mass the stretch of a bond to one of its atoms is too low, by up to about half where that atom is much the lighter. The layer is held still too, so the stretch of a heavy atom's bond to one of its light atoms can be several times too low. The layer's copies are spectators, and whatever the equation names is added to them. Every structure has that same count, which stay whole on the slab but are arranged anew, and its energy is taken against the layer alone, as its own search arranged it, which needn't be the lowest way. What is added can squeeze the spectators into the rest of a small cell, which can cost more than on a wide face at this coverage. Only a metal atom that is added, bare or in a complex, may bond to spectators, and not if one of its ligands is their like. Any other bond to one counts as another species, and so as another step. Whether such a layer would form, or last at a process's temperature, isn't tested here.", "the_layer_alone_in_rev-vdW-DF2": {"copies_by_their_bonds": {"F to 2 Mo": 6, "F to 3 Mo": 6}}, "known_errors": ["Against 9 binding energies of H, O and small molecules on Ru, Rh and Ir, derived from measurements, the mean absolute error was 0.33 eV (29% of the mean size) in rev-vdW-DF2, 0.49 (43%) in r²SCAN+rVV10, 0.33 (29%) in optB88-vdW and 0.29 (25%) in RPBE. In rev-vdW-DF2, all of them were too strong. RPBE's error is mostly that of NH₃ and two alkanes, which it binds too weakly or not at all. In rev-vdW-DF2, 7 differences between them of over 0.2 eV (0.61 on average) were 25% off, and 100% had the right sign. So rev-vdW-DF2 missed our pass mark (0.2 eV and 25%, with differences under 50% off and 85% right in sign). Trends between faces are barely tested. No measured case had a halogen, a precursor or a large ligand, or was on Mo or a compound.", "That check is of clean faces. Among spectators only two values were checked, water's binding among O on Ru and CO's barrier to burning among O on Rh (with 0.44 of a layer, against the measured 0.5), and the mean absolute error was 0.18 eV (20% of the mean size) in rev-vdW-DF2, 0.33 (37%) in r²SCAN+rVV10, 0.18 (21%) in optB88-vdW and 0.27 (30%) in RPBE. These are too few for a pass.", "A lower arrangement may exist. A fragment that is no step's reactant has seldom had such a start.", "Of 161 random states and tops on covered faces, a search twice as long from another seed found one lower by over 0.1 eV for 29 (18%), by 1.12 eV at most, and only a higher one for 25. It found one for 1 of the 2 that had none.", "In 14 random cases with no spin in the narrower cells, VASP's r²SCAN+rVV10 gave the saddles' heights over their two ends within 0.008 eV of this program's on average (1.0% of their mean size), and 0.04 eV at worst."], "search": "The learned potential PET-MAD relaxed 68 starts, and then 32 changes to the lowest. Some were set aside, as a spectator rose out of contact with the slab (4 starts). Another learned potential relaxed the lowest again. DFT relaxed 6 of the proposed structures.", "reaction": "HF(g) → HF*", "its_energy_eV": {"covered": {"rev-vdW-DF2": -0.24, "r²SCAN+rVV10": -0.34, "optB88-vdW": -0.29, "RPBE": 0.01, "range": "0.35 eV, 159% of their mean size (0.10 eV without RPBE)", "signs": "too near zero to tell"}, "clean": {"rev-vdW-DF2": -0.55, "r²SCAN+rVV10": -0.67, "optB88-vdW": -0.55, "RPBE": -0.27}}, "rise_from_the_clean_face_eV": {"rev-vdW-DF2": 0.31, "r²SCAN+rVV10": 0.32, "optB88-vdW": 0.27, "RPBE": 0.28, "range": "0.05 eV, 17% of their mean size (0.05 eV without RPBE)", "signs": "agree"}, "in_rev-vdW-DF2": {"bonded": "no bond to the slab", "bonded_on_the_clean_face": "F to 1 Mo", "bonds_to_the_slab_Å": "none, and the nearest contact is 2.99 Å", "own_bonds_Å": {"F1–H2": 0.94}, "bader_charge_e": -0.01, "bader_charges_e": {"F1": -0.72, "H2": 0.71}, "work_function_eV": {"the_layer_alone": 5.55, "with_it": 5.49}, "wavenumbers_cm-1": "46 70 123 420 482 3738", "to_the_nearest_spectators_Å": ["H2–F(l) 1.89", "F1–F(l) 2.91", "F1–F(l) 3.05"], "structure_Å": "F1 0.00 0.00 2.40; H2 0.85 0.38 2.58; F(l) 2.23 1.16 1.56; F(l) -1.92 -0.29 0.25; F(l) 0.08 -2.16 0.26"}, "notes": ["HF* is bound differently on the clean face (F to 1 Mo), so the two faces' values are of unlike states."], "run_times": ["a search for a fragment's layers with the learned potential PET-MAD (92 atoms): 2,393 s on 16 vCPUs (AMD EPYC).", "anneals by molecular dynamics, and relaxations with a learned potential, and not DFT (78 atoms): 131 s on one shared H100.", "relaxations with a learned potential, and not DFT, 2 runs (78 to 80 atoms): 2 to 4 s each on one shared H100.", "rev-vdW-DF2 relaxation of a slab in our DFT code, 10 runs (78 to 80 atoms): 72 to 274 s each on 16 vCPUs (AMD EPYC, Intel Xeon).", "rev-vdW-DF2 single point on a slab in our DFT code, with a search for lower electronic states, 4 runs (78 to 80 atoms): 23 to 673 s each on 16 vCPUs (AMD EPYC, Intel Xeon).", "a search for a fragment's poses with the learned potential PET-MAD (68 atoms): 65 s on 16 vCPUs (AMD EPYC).", "a search for a fragment's poses among spectators with the learned potential PET-MAD (80 atoms): 280 s on 16 vCPUs (AMD EPYC).", "r²SCAN+rVV10 single point on a slab in our DFT code, with a search for lower electronic states, 2 runs (78 to 80 atoms): 198 to 212 s each on 16 vCPUs (AMD EPYC).", "optB88-vdW single point on a slab in our DFT code, with a search for lower electronic states, 2 runs (78 to 80 atoms): 56 to 85 s each on 16 vCPUs (AMD EPYC).", "RPBE single point on a slab in our DFT code, with a search for lower electronic states, 2 runs (78 to 80 atoms): 46 to 56 s each on 16 vCPUs (AMD EPYC).", "rev-vdW-DF2 force constants of an adsorbate by finite differences in our DFT code (80 atoms): 572 s on 16 vCPUs (Intel Xeon)."]}